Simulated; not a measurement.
{"formula": "ZnIn2Se4", "space_group": "P-42m", "property": "refractive index and optical absorption", "method": {"name": "r²SCAN+rVV10 by independent particles, moved to HSE06's gap, without excitons, local fields, phonons or spin–orbit coupling", "program": "dft", "known_error": "In our tests on 54 crystals with direct gaps over 1.2 eV, it missed the refractive index measured below the gap by 3% on average, while Abbe numbers were about a quarter too high, and absorption near the edge was often only half the measured."}, "notes": ["The onsets share the error of HSE06's gap. In our tests on 150 semiconductors to which it gave 1 to 4 eV, HSE06 missed the measured gap by 0.3 eV on average, and was up to about 1 eV too narrow in ionic ones.", "The remaining notes are on the crystal's structure and ground state.", "The gap in r²SCAN+rVV10 is typically 20 to 30% too narrow, by our tests."], "caution": "Some of these results are doubtful; see the notes after them.", "values": {"refractive_index_at_long_wavelengths": 2.6, "electronic_permittivity": 6.78, "refractive_index_at_589_nm": 2.93, "refractive_index_at_589_nm_by_polarisation": {"across c": 2.88, "along c": 3.02}, "birefringence_at_long_wavelengths": 0.045, "birefringence_at_589_nm": 0.134, "abbe_number": null, "onset_of_direct_absorption_at_1_per_μm_eV": 1.9, "onset_above_band_gap_eV": 0.05, "onset_of_direct_absorption_at_10_per_μm_eV": 3.02, "direct_absorption_at_589_nm_per_μm": 2.7, "efficiency_of_an_ideal_solar_cell_0.5_μm_thick_by_direct_absorption_percent": 23.6}, "measured": ["Measured on ZnIn2Se4 (I-4): electronic permittivity 6.84 (film, nanostructure, transmittance and reflectance)."], "structure": {"cell": {"a": 5.76, "c": 5.657}, "sites": [["Zn", "1a", 0, 0, 0], ["In", "2f", 0.5, 0, 0.5], ["Se", "4n", 0.2632, 0.2632, 0.2155]], "relaxed_in": "r²SCAN+rVV10", "starting_structure": "a calculated one from the Alexandria database"}, "ground_state": {"method": "r²SCAN+rVV10", "program": "dft", "energy_above_hull_meV_per_atom": 0, "magnetic_order": "none"}, "notes_on_the_results": {"notes": ["Every transition is moved up by 0.46 eV, which makes the least direct gap 1.86 eV, as in HSE06. That is also its band gap.", "The transition across r²SCAN+rVV10's least direct gap, at Γ, is allowed: its Kane energy 2|p|²/m is 5.60 eV, as a mean over polarisations (8.4 across c and 0.00 along c). That is summed over the 2 transitions within about 0.03 eV of the lowest.", "Some polarisation reaches 1 per μm at 1.88 eV, and at 2.09 eV all of them do, a spread of 0.21 eV. By axis, it is first reached at 1.88 eV across c and 2.09 eV along c.", "Up to 9 eV, the mean ε₂, smoothed by 0.1 eV, has peaks of 11 at 6.0 eV and 8.3 at 7.3 eV.", "Light of 589 nm lies above the direct gap, so the index there is the real part of a complex one, which we haven't tested and which can change fast with the wavelength. The mean index rises by 0.0619 from 656 to 486 nm, for an Abbe number of 31.1, which doesn't count, since the crystal absorbs at or near those wavelengths.", "Sunlight (AM1.5G) offers 18.1 mA/cm² above the band gap of 1.86 eV, of which a film 500 nm thick on a mirror, with no reflection at its front, absorbs 16.5. With only the radiative loss of a perfect absorber with that gap, a film's efficiency would be 23.6%.", "Spin–orbit coupling, which is left out, narrows the least direct gap by 0.14 eV, and may move the onsets by as much."]}, "run_times": {"this_property": ["HSE06 single point with band energies (7 atoms, 5×5×5 k-mesh, bands at 3 k-points): 33 s on 16 vCPUs (AMD EPYC).", "r²SCAN+rVV10 single point with independent-particle optics, 2 runs (7 atoms, 5×5×5 k-mesh): 13 s (1 k-point for the optics, 12 empty bands) and 1.7 min (35 empty bands, k·p interpolation between the k-points) on 4 vCPUs (AMD EPYC).", "Together these used 17 vCPU-minutes."]}}